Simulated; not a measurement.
{"formula": "AgCu4(AsO4)3", "space_group": "C2/c", "property": "band gap and magnetic moments under pressure", "method": {"name": "r²SCAN, from cells of slightly less and more volume with the shape and atoms relaxed, at 0 K", "program": "dft", "known_error": "In our tests of r²SCAN on nine mostly stiff crystals without moments, the gap's dE/d ln V was on average 1.0 eV from the measured one and its dE/dP 7 meV per GPa, though a soft crystal's error per GPa can be many times that, and those tests say nothing of a magnet's slopes."}, "notes": ["The remaining notes are on the crystal's structure and ground state.", "r²SCAN can choose the wrong magnetic order, or give one to a crystal that really has none."], "caution": "Some of these results are doubtful; see the notes after them.", "structure": {"cell": {"a": 12.092, "b": 12.411, "c": 7.36, "beta": 118.47}, "sites": [["Ag", "4e", 0, 0.0111, 0.25], ["Cu", "4e", 0, 0.4949, 0.25], ["Cu", "4e", 0, 0.7351, 0.25], ["Cu", "8f", 0.221, 0.1569, 0.6391], ["As", "4e", 0, 0.2756, 0.25], ["As", "8f", 0.2276, 0.1188, 0.1198], ["O", "8f", 0.0446, 0.202, 0.4649], ["O", "8f", 0.1034, 0.3767, 0.2596], ["O", "8f", 0.1171, 0.3886, 0.8249], ["O", "8f", 0.145, 0.1682, 0.8769], ["O", "8f", 0.1692, 0.005, 0.6185], ["O", "8f", 0.2218, 0.1936, 0.3064]], "relaxed_in": "r²SCAN", "starting_structure": "a measured one from the Crystallography Open Database"}, "values": {"gap_slope_with_pressure_meV_per_GPa": null, "gap_slope_with_log_volume_eV": null, "least_direct_gap_slope_with_log_volume_eV": null, "log_moment_slope_with_log_volume": 0.05, "hydrostatic_bulk_modulus_GPa": 74.6}, "ground_state": {"method": "r²SCAN", "program": "dft", "energy_above_hull_meV_per_atom": 0, "band_gap_eV": 1.15, "magnetic_order": "antiferromagnetic"}, "notes_on_the_results": {"notes": ["With 2% less and more volume (steps of 0.02 in ln V), and the shape and atoms relaxed, in the same magnetic order, the pressure changes by +1.66 and −1.33 GPa, which is a bulk modulus of 74.6 GPa. Each 1% of volume changes a by 0.39%, b by 0.06% and c by 0.81%, and the angles too.", "The r²SCAN gap changes by −97 meV when squeezed and by +86 meV when stretched. Those make no single slope. The squeezed side alone gives a dE/d ln V of 4.87 eV and the stretched side 4.28, and neither counts as a result.", "The least direct gap changes by −95 meV when squeezed and by +71 meV when stretched. Those make no single slope. The squeezed side alone gives a dE/d ln V of 4.75 eV and the stretched side 3.55, and neither counts as a result.", "The integral of the spin density's size, which is 0.19 μB per atom, changes by −0.11% when squeezed and by +0.08% when stretched, so d ln m/d ln V is 0.05.", "The remaining notes are on the crystal's structure and ground state.", "Without a U, the gap in r²SCAN of a compound with moments on an open d shell can be several times too narrow."]}, "run_times": {"this_property": ["r²SCAN relaxation in a fixed cell, 7 runs (80 atoms, 45 k-points, spin-polarised): from 1.8 min (2 steps) to 4.1 min (5 steps) on 16 vCPUs (AMD EPYC), summing to 21 min.", "r²SCAN single point with band energies, 3 runs (80 atoms, 45 k-points, bands at 23 k-points, spin-polarised): 98 s to 1.9 min each on 16 vCPUs (AMD EPYC), summing to 5.4 min.", "Together these used 7.0 vCPU-hours."]}}